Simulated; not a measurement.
{"formula": "CsSH", "space_group": "I4/m", "property": "refractive index and optical absorption", "method": {"name": "r²SCAN+rVV10 by independent particles, moved to HSE06's gap, without excitons, local fields, phonons or spin–orbit coupling", "program": "our DFT code", "known_error": "In our tests on 54 crystals with direct gaps over 1.2 eV, it missed the refractive index measured below the gap by 3% on average, while Abbe numbers were about a quarter too high, and absorption near the edge was often only half the measured."}, "notes": ["The remaining notes are on the crystal's structure and ground state.", "The gap in r²SCAN+rVV10 is typically 20 to 30% too narrow, by our tests."], "caution": "The crystal's structure or ground state is in some doubt; see the notes after the results.", "values": {"refractive_index_at_long_wavelengths": 1.84, "electronic_permittivity": 3.39, "refractive_index_at_589_nm": 1.88, "refractive_index_at_589_nm_by_polarisation": {"across c": 1.9, "along c": 1.85}, "birefringence_at_long_wavelengths": 0.052, "birefringence_at_589_nm": 0.058, "abbe_number": 28, "onset_of_direct_absorption_at_1_per_μm_eV": 4.73, "onset_above_band_gap_eV": 0.17, "onset_of_direct_absorption_at_10_per_μm_eV": 5.33, "direct_absorption_at_589_nm_per_μm": 0, "efficiency_of_an_ideal_solar_cell_0.5_μm_thick_by_direct_absorption_percent": 0.0}, "structure": {"cell": {"a": 8.164, "c": 9.072}, "sites": [["Cs", "4d", 0, 0.5, 0.25], ["Cs", "4e", 0, 0, 0.2317], ["H", "8h", 0.2592, 0.418, 0], ["S", "8h", 0.2519, 0.7415, 0]], "relaxed_in": "r²SCAN+rVV10", "starting_structure": "a calculated one from the Materials Project"}, "ground_state": {"method": "r²SCAN+rVV10", "program": "our DFT code", "energy_above_hull_meV_per_atom": 0, "magnetic_order": "none"}, "notes_on_the_results": {"notes": ["Every transition is moved up by 0.75 eV, which makes the least direct gap 4.56 eV, as in HSE06. That is also its band gap.", "The transition across r²SCAN+rVV10's least direct gap, at Γ, is weak: its Kane energy 2|p|²/m is 0.03 eV, as a mean over polarisations (0.00 across c and 0.10 along c). The first transition at that point whose mean Kane energy is 1 eV or more lies 0.14 eV higher.", "Some polarisation reaches 1 per μm at 4.72 eV, and at 4.87 eV all of them do, a spread of 0.15 eV. By axis, it is first reached at 4.72 eV across c and 4.87 eV along c.", "Up to 12 eV, the mean ε₂, smoothed, has peaks of 4.8 at 6.8 eV, 4.0 at 8.4 eV and 2.9 at 9.5 eV.", "The onsets share the error of HSE06's gap. In our tests on crystals other than halides to which it gave 4 to 6 eV, HSE06 missed 14 measured band gaps by 0.4 eV on average, nearly always too narrow, and 28 edges of absorption by as much, either way.", "The remaining notes are on the crystal's structure and ground state.", "Only estimates put some other structures of this formula higher, so one may still be lower. They rest partly on a stored DFT result in VASP's r²SCAN, shifted by a fit to the scale of our DFT code's r²SCAN+rVV10, and partly on a structure that a learned potential relaxed, and DFT didn't."]}, "run_times": {"this_property": ["Our DFT code, HSE06 single point with band energies (12 atoms, 16 k-points, bands at 2 k-points): 11 s on 16 vCPUs (AMD EPYC).", "Our DFT code, r²SCAN+rVV10 single point with independent-particle optics, 2 runs (12 atoms, 4×4×4 k-mesh): 20 s (1 k-point for the optics, 28 empty bands) and 1.9 min (56 empty bands) on 4 vCPUs (AMD EPYC).", "Together these used 12 vCPU-minutes."]}}